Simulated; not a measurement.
{"formula": "Cu2CoSiS4", "space_group": "I-42m", "property": "magnetic ground state among collinear orders", "method": {"name": "r²SCAN", "program": "dft", "known_error": "On insulators without a U in our tests, it told rightly whether a magnet has a net moment or is an antiferromagnet in 124 of 135, missed measured ordered moments by 0.4 μB on average, and gave an order to 9 of 22 that really have none."}, "notes": ["The moments are spins alone, and a site's is that within a sphere whose radius is about 0.4 of its atom's shortest bond."], "caution": "Some of these results are doubtful; see the notes after them.", "values": {"magnetic_order": "antiferromagnetic", "kind_of_order_is_decided_in_this_method": true, "net_moment_μB_per_formula_unit": 0.0, "site_moments_μB": {"Cu": [0.04, -0.04], "Co": [2.28, -2.28], "S": [0.04, -0.04]}, "list_of_orders": [{"order": "the ground state's order (spins opposed in half of the Co–Co pairs at 5.20 Å and half at 6.37 Å)", "energy_meV_per_magnetic_atom": -27}, {"order": "spins opposed in none of the Co–Co pairs at 5.20 Å and all at 6.37 Å", "energy_meV_per_magnetic_atom": -5.4}, {"order": "spins opposed in all of the Co–Co pairs at 5.20 Å and half at 6.37 Å", "energy_meV_per_magnetic_atom": -5.2}, {"order": "parallel spins", "energy_meV_per_magnetic_atom": 0}]}, "structure": {"cell": {"a": 5.195, "c": 10.418}, "sites": [["Cu", "4d", 0, 0.5, 0.25], ["Co", "2a", 0, 0, 0], ["Si", "2b", 0, 0, 0.5], ["S", "8i", 0.2376, 0.2376, 0.3785]], "relaxed_in": "r²SCAN", "starting_structure": "a measured one from the Crystallography Open Database"}, "ground_state": {"method": "r²SCAN", "program": "dft", "energy_above_hull_meV_per_atom": 0}, "notes_on_the_results": {"notes": ["By their coarse meshes of k-points, the list's energies can be several meV off.", "Spins are opposed in half of the Co–Co pairs at 5.20 Å and in half at 6.37 Å. The spins form alternating (101) layers, 4.6 Å apart.", "This is the lowest state found from five collinear starts. The list's distances and energies, per Co, are from rougher runs with fewer k-points, on the structure relaxed from parallel spins. With the full k-points, and relaxed only where that promised a gain, this state lies 26 meV per Co below parallel spins. The list leaves out the state without moments, which lies at +1514.", "Without a U, the gap in r²SCAN of a compound with moments on an open d shell can be several times too narrow."]}}